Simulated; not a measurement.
{"material": "amorphous Y₀.₆B₀.₄O₁.₅ on 4H-SiC", "family": "amorphous insulators on GaN and silicon carbide", "design": {"channel": "4H-SiC", "host": "Y", "guest": "B", "share": 0.4, "nitrogen": 0}, "what": "one cell of amorphous Y₀.₆B₀.₄O₁.₅", "formula": "Y26B18O66", "method": "Quenched from the melt with the learned potential PET-MAD, which also gave the vibrations, and relaxed with its cell in r²SCAN (our DFT code). The gap with vibrations is from one snapshot, so its difference from the gap at rest is noisy. A gap is at Γ. It passes over one filled level for every 20 anions, and up to as many empty ones that are spread over fewer than ten atoms. The optical permittivity is from r²SCAN in VASP.", "check_against_measurements": {"summary": "Barriers for holes were compared with 18 photoemission values from three groups, mostly of simple oxides on GaN. A change of insulator within one group's values was 0.63 eV off, against 1.03 eV for predicting no change, but among the metal oxides alone it was hardly better than predicting no change. Barriers for electrons failed the same check (1.6 eV off, no better than no change), and oxynitrides, the interface's own dipole and the other properties are unchecked.", "properties": {"barrier for holes": {"bar": "missed, with an error in a change of 0.63 eV, where 0.5 was allowed and predicting no change gives 1.03", "least_change_taken_as_resolved": "0.65 eV"}}, "failed": {"barrier for electrons": "an error in a change of 1.63 eV, against a bar of 0.50 and 1.60 for predicting no change"}}, "known_limit": "Against 12 measured cases on GaN and SiC, ten of this method's conduction edges were within about 0.8 eV, as often high as low. MgO's was about 3 eV too low, and that of an oxide of Al and Ti 1.5 eV too high. So a change in the barrier for electrons between insulators was no better than predicting none.", "caveats": ["By our own rule, a cell is partly crystallised if its cations' strongest Bragg peak is over half a perfect crystal's. Glassy ones have 0.15 to 0.4 of it, and some lie between.", "The hybrid's gaps of these glasses can miss those of real films by about 2 eV either way. Silica's is 9.9 eV against a measured 8.9 (Afanas'ev and Stesmans, 2000), and MgO's barriers on GaN are 2.3 eV for holes and 0.1 for electrons, against a measured 1.2 and 2.8 (Supardan and colleagues, 2019)."], "quench_ps": 14.7, "partly_crystallised": false, "density_g_cm3": 4.196, "optical_permittivity_zz": 3.204, "gap_ev": {"r2scan": 4.927, "hse06": 5.987, "dielectric_dependent_pbe0": 7.304, "dielectric_dependent_pbe0_with_vibrations": 6.998}, "cations": {"B": {"anions_around": 3.0, "median_bond_angstrom": 1.375}, "Y": {"anions_around": 7.115, "median_bond_angstrom": 2.344}}, "largest_force_left_ev_angstrom": 0.059, "structure_from_learned_potential": {"lattice_angstrom": [[11.288, 0.0, 0.0], [0.0, 11.288, 0.0], [0.0, 0.0, 11.288]], "sites_fractional": [["O", 0.6632, 0.1888, 0.1299], ["Y", 0.1134, 0.2828, 0.0916], ["O", 0.5105, 0.0292, 0.9694], ["O", 0.4634, 0.6604, 0.4153], ["O", 0.1192, 0.6519, 0.2925], ["Y", 0.1064, 0.7691, 0.9477], ["Y", 0.4811, 0.7543, 0.5946], ["Y", 0.5595, 0.7546, 0.9331], ["Y", 0.9864, 0.0894, 0.8549], ["O", 0.8164, 0.4914, 0.9274], ["Y", 0.5415, 0.6083, 0.2158], ["O", 0.5867, 0.8037, 0.2146], ["O", 0.49, 0.605, 0.0327], ["O", 0.3667, 0.4867, 0.2361], ["O", 0.4614, 0.6469, 0.7861], ["O", 0.5254, 0.3, 0.5818], ["B", 0.1934, 0.1351, 0.6409], ["O", 0.683, 0.2417, 0.465], ["Y", 0.773, 0.8164, 0.1735], ["O", 0.9506, 0.7275, 0.2126], ["B", 0.8865, 0.2185, 0.6191], ["B", 0.4109, 0.9668, 0.9901], ["B", 0.1946, 0.0316, 0.9806], ["O", 0.2642, 0.2286, 0.6876], ["O", 0.3947, 0.8512, 0.0045], ["O", 0.0426, 0.5798, 0.0277], ["O", 0.2921, 0.2863, 0.1884], ["B", 0.8262, 0.8769, 0.9272], ["O", 0.7039, 0.4291, 0.1358], ["O", 0.5617, 0.881, 0.7644], ["Y", 0.5801, 0.9634, 0.3394], ["B", 0.7606, 0.6016, 0.9304], ["O", 0.7521, 0.6303, 0.2805], ["O", 0.584, 0.5861, 0.6281], ["O", 0.1971, 0.0471, 0.2952], ["Y", 0.6824, 0.4268, 0.5692], ["O", 0.3015, 0.4295, 0.7344], ["B", 0.7423, 0.0927, 0.1132], ["O", 0.9155, 0.8061, 0.9646], ["O", 0.717, 0.8837, 0.9782], ["B", 0.2247, 0.3451, 0.6998], ["O", 0.1931, 0.4298, 0.9983], ["O", 0.1372, 0.8052, 0.1405], ["O", 0.5039, 0.1283, 0.4527], ["Y", 0.6716, 0.0461, 0.8418], ["Y", 0.3815, 0.4947, 0.9227], ["B", 0.7546, 0.8402, 0.4845], ["B", 0.4804, 0.9629, 0.7187], ["O", 0.6463, 0.2343, 0.8639], ["O", 0.1081, 0.3733, 0.6769], ["O", 0.8787, 0.3807, 0.3364], ["Y", 0.4741, 0.2676, 0.7705], ["O", 0.8466, 0.938, 0.8219], ["B", 0.1422, 0.5358, 0.9775], ["Y", 0.8877, 0.7472, 0.7387], ["O", 0.9318, 0.3441, 0.1387], ["O", 0.9694, 0.2746, 0.9185], ["O", 0.6405, 0.4873, 0.3828], ["Y", 0.3024, 0.9088, 0.2113], ["O", 0.8089, 0.5699, 0.4773], ["O", 0.9567, 0.1846, 0.5259], ["O", 0.4365, 0.0517, 0.2337], ["O", 0.2802, 0.7016, 0.5726], ["Y", 0.7654, 0.3037, 0.9937], ["B", 0.7367, 0.5657, 0.382], ["O", 0.1147, 0.1122, 0.0166], ["O", 0.8589, 0.3434, 0.621], ["O", 0.2275, 0.369, 0.4241], ["O", 0.8097, 0.101, 0.0114], ["O", 0.2063, 0.6076, 0.897], ["Y", 0.8681, 0.5389, 0.1378], ["O", 0.0905, 0.7818, 0.7383], ["B", 0.9443, 0.3178, 0.2581], ["Y", 0.2624, 0.5662, 0.3928], ["O", 0.4801, 0.3096, 0.2585], ["O", 0.311, 0.0424, 0.0227], ["Y", 0.1952, 0.8826, 0.6131], ["O", 0.08, 0.5622, 0.505], ["O", 0.4094, 0.3056, 0.9501], ["O", 0.3812, 0.9193, 0.6659], ["Y", 0.9607, 0.7081, 0.4242], ["Y", 0.0422, 0.3708, 0.4777], ["O", 0.8595, 0.1539, 0.7163], ["O", 0.8327, 0.7955, 0.5672], ["B", 0.5336, 0.5608, 0.7353], ["O", 0.5474, 0.4541, 0.7888], ["Y", 0.3246, 0.1775, 0.3701], ["O", 0.0329, 0.242, 0.2898], ["O", 0.1217, 0.0708, 0.7103], ["O", 0.0665, 0.8719, 0.4664], ["O", 0.6365, 0.8594, 0.5055], ["O", 0.7468, 0.0123, 0.2008], ["Y", 0.4604, 0.1856, 0.0888], ["B", 0.5686, 0.2172, 0.5025], ["Y", 0.0437, 0.0505, 0.4037], ["B", 0.4105, 0.754, 0.3581], ["O", 0.9777, 0.5822, 0.7475], ["B", 0.3758, 0.3691, 0.2278], ["O", 0.2061, 0.1028, 0.5243], ["Y", 0.6758, 0.3183, 0.2847], ["O", 0.1582, 0.9471, 0.9073], ["O", 0.7297, 0.6641, 0.8322], ["O", 0.7387, 0.6523, 0.0403], ["Y", 0.9411, 0.4066, 0.7863], ["B", 0.0746, 0.7275, 0.2095], ["O", 0.3496, 0.7234, 0.2588], ["O", 0.409, 0.8682, 0.3994], ["Y", 0.1626, 0.5936, 0.6863], ["O", 0.802, 0.8629, 0.3739], ["O", 0.5108, 0.0792, 0.7262]]}, "structure_after_r2scan": {"lattice_angstrom": [[10.745, -0.141, 0.292], [-0.141, 11.497, -0.353], [0.292, -0.353, 11.432]], "sites_fractional": [["O", 0.6825, 0.1926, 0.1365], ["Y", 0.1657, 0.301, 0.0737], ["O", 0.5153, 0.9976, 0.9822], ["O", 0.4874, 0.671, 0.4027], ["O", 0.1107, 0.6157, 0.2644], ["Y", 0.1313, 0.7943, 0.9428], ["Y", 0.4976, 0.7528, 0.5858], ["Y", 0.554, 0.7716, 0.9418], ["Y", 0.9859, 0.0968, 0.8294], ["O", 0.8032, 0.4912, 0.9318], ["Y", 0.5745, 0.6045, 0.209], ["O", 0.6085, 0.8107, 0.2245], ["O", 0.5015, 0.62, 0.0368], ["O", 0.4017, 0.4772, 0.2268], ["O", 0.4584, 0.6439, 0.8068], ["O", 0.4975, 0.2783, 0.5978], ["B", 0.1607, 0.1441, 0.6193], ["O", 0.6557, 0.2287, 0.4568], ["Y", 0.8011, 0.8358, 0.1668], ["O", 0.9568, 0.7368, 0.228], ["B", 0.8445, 0.199, 0.6216], ["B", 0.3943, 0.9649, 0.9879], ["B", 0.1957, 0.0556, 0.9484], ["O", 0.2089, 0.2133, 0.7143], ["O", 0.3517, 0.8538, 0.9928], ["O", 0.0201, 0.6115, 0.0057], ["O", 0.3139, 0.2798, 0.1882], ["B", 0.8453, 0.8906, 0.9379], ["O", 0.7074, 0.4378, 0.1505], ["O", 0.5703, 0.8806, 0.7615], ["Y", 0.5851, 0.9768, 0.34], ["B", 0.7639, 0.6049, 0.9509], ["O", 0.7777, 0.62, 0.3203], ["O", 0.5853, 0.5913, 0.6387], ["O", 0.1773, 0.0242, 0.3166], ["Y", 0.6505, 0.4133, 0.5808], ["O", 0.2895, 0.4069, 0.7574], ["B", 0.7623, 0.0986, 0.1076], ["O", 0.9406, 0.8579, 0.0001], ["O", 0.725, 0.8848, 0.982], ["B", 0.201, 0.3362, 0.7129], ["O", 0.1845, 0.4775, 0.0281], ["O", 0.1553, 0.7824, 0.1384], ["O", 0.4673, 0.115, 0.4584], ["Y", 0.6756, 0.0434, 0.8452], ["Y", 0.3786, 0.5064, 0.9379], ["B", 0.7642, 0.8634, 0.4835], ["B", 0.483, 0.9575, 0.7233], ["O", 0.6107, 0.2246, 0.9109], ["O", 0.0977, 0.3804, 0.6661], ["O", 0.9001, 0.3852, 0.3231], ["Y", 0.455, 0.2616, 0.7896], ["O", 0.8643, 0.9263, 0.8238], ["B", 0.1305, 0.5641, 0.9749], ["Y", 0.8742, 0.7428, 0.7265], ["O", 0.9547, 0.3491, 0.1204], ["O", 0.9439, 0.2787, 0.8748], ["O", 0.6388, 0.4765, 0.3996], ["Y", 0.2984, 0.8981, 0.2266], ["O", 0.8114, 0.5456, 0.5057], ["O", 0.9201, 0.1809, 0.5231], ["O", 0.4336, 0.0481, 0.2221], ["O", 0.2946, 0.6886, 0.573], ["Y", 0.7741, 0.3084, 0.9978], ["B", 0.7425, 0.5496, 0.4103], ["O", 0.117, 0.1433, 0.9754], ["O", 0.8014, 0.3145, 0.6479], ["O", 0.2564, 0.3762, 0.4052], ["O", 0.8203, 0.1034, 0.9968], ["O", 0.2062, 0.6142, 0.8868], ["Y", 0.8882, 0.5415, 0.1539], ["O", 0.0895, 0.7702, 0.7444], ["B", 0.9732, 0.3279, 0.2368], ["Y", 0.2737, 0.5643, 0.3772], ["O", 0.495, 0.2968, 0.2734], ["O", 0.3093, 0.0579, 0.0029], ["Y", 0.1986, 0.8621, 0.6173], ["O", 0.094, 0.5488, 0.4904], ["O", 0.3698, 0.3094, 0.9654], ["O", 0.3885, 0.9098, 0.6618], ["Y", 0.9636, 0.6781, 0.4258], ["Y", 0.0639, 0.3523, 0.4621], ["O", 0.8206, 0.1187, 0.7053], ["O", 0.8263, 0.7931, 0.5547], ["B", 0.5309, 0.5635, 0.7447], ["O", 0.5437, 0.4513, 0.7807], ["Y", 0.3109, 0.1755, 0.3554], ["O", 0.0701, 0.2642, 0.2637], ["O", 0.0983, 0.0424, 0.6433], ["O", 0.0779, 0.838, 0.4722], ["O", 0.6388, 0.8791, 0.4997], ["O", 0.7721, 0.0247, 0.1927], ["Y", 0.4775, 0.1826, 0.0815], ["B", 0.5384, 0.2032, 0.5056], ["Y", 0.0162, 0.0137, 0.4385], ["B", 0.4249, 0.7561, 0.3516], ["O", 0.9611, 0.5823, 0.7133], ["B", 0.4001, 0.3614, 0.2371], ["O", 0.169, 0.1794, 0.5094], ["Y", 0.696, 0.3173, 0.2937], ["O", 0.1617, 0.9701, 0.8704], ["O", 0.7338, 0.6696, 0.8598], ["O", 0.7589, 0.655, 0.0653], ["Y", 0.9114, 0.4183, 0.7697], ["B", 0.0813, 0.7122, 0.2053], ["O", 0.3538, 0.7161, 0.2618], ["O", 0.4121, 0.8698, 0.3947], ["Y", 0.1635, 0.5848, 0.6809], ["O", 0.8285, 0.9155, 0.391], ["O", 0.4999, 0.0737, 0.749]]}, "run_times": ["r²SCAN and HSE06 on the channel's crystal in our DFT code (8 atoms): 8 s on 16 vCPUs (Intel Xeon).", "melt, quench and vibrations of the glass with PET-MAD, 6 runs (110 atoms): 1,364 to 1,529 s each on 4 vCPUs (Intel Xeon).", "r²SCAN relaxation of the glass in our DFT code, 6 runs (110 atoms): 277 to 984 s each on 16 vCPUs (AMD EPYC, Intel Xeon).", "levels of the glass in our DFT code, once with HSE06 and twice with dielectric-dependent PBE0, 6 runs (110 atoms): 266 to 336 s each on 16 vCPUs (AMD EPYC).", "melt and quench of the insulator on the channel with PET-MAD, 10 runs (280 atoms): 741 to 1,425 s each on 16 vCPUs (AMD EPYC).", "r²SCAN relaxation of the stack in our DFT code, 10 runs (376 atoms): 195 to 433 s each on 16 vCPUs (AMD EPYC, Intel Xeon)."]}